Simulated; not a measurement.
{"formula": "SrTaRuAs2", "space_group": "I-4m2", "property": "orbital make-up of the electronic states", "method": {"name": "r²SCAN, with Löwdin's projections of the states", "program": "our DFT code", "known_error": "In our tests on 61 crystals, our DFT code and VASP agreed within 0.05 eV on a centre and 1 point on a share nine times in ten, but another choice of orbitals often changes a share by 10 to 60% of itself, and typically moves a centre by 0.1 eV, or by 0.3 for an early metal's d and 0.7 for a metal's p."}, "notes": ["Our DFT code projects the states on free atoms' orbitals, made orthogonal by Löwdin's method, and our own script averages over energy, so counts and shares are approximate.", "A shell's centre is the mean energy of the middle 80% of its filled states, over all its element's atoms, and its marks are the means around their 10% and 90% points. Its count includes its share of the bonds, so a formally empty shell has one too.", "Energies are from the Fermi level, and states are counted down to −12 eV, or −17 for Ta 5d, As 4s and As 4p. A shell may have gaps between its marks, so its centre is a mean and needn't be a level. Weight in a distant band can pull a mark far out, and the centre too.", "Densities of states are of both spins, and are converged to about 5%, except beside narrow peaks and in dips. Those at the Fermi level are averaged over about 0.1 eV, so beside a steep edge they take in its tail.", "The rest of the states lies in shells that aren't named, such as most elements' outer s, or in no orbital, as between the atoms. Most metals' empty p shells aren't projected on, so their neighbours' counts and shares take in part of that weight.", "The empty d shell of Sr is projected on for the shares, and not for the counts.", "The d shell of Sr is wide enough to take in part of the neighbours' states, so its weight at the Fermi level can be too high.", "These states are calculated without spin–orbit coupling, which would split Ta 5d."], "values": {"filled_shells": {"Ta 5d": {"electrons_per_atom": 4.0, "centre_eV": -3.17, "lower_mark_eV": null, "upper_mark_eV": -0.8}, "Ru 4d": {"electrons_per_atom": 7.4, "centre_eV": -2.68, "lower_mark_eV": -5.1, "upper_mark_eV": -0.7}, "As 4s": {"electrons_per_atom": 1.6, "centre_eV": -11.93, "lower_mark_eV": -12.5, "upper_mark_eV": -7.4}, "As 4p": {"electrons_per_atom": 4.0, "centre_eV": -4.06, "lower_mark_eV": -5.7, "upper_mark_eV": -1.8}}, "states_at_the_fermi_level_per_eV_per_atom": 0.52, "mean_states_per_eV_per_atom_in_ranges_from_the_fermi_level": {"−1.5 to 0 eV": 0.45, "−0.3 to 0 eV": 0.4, "0 to 0.3 eV": 0.45, "0 to 1.5 eV": 0.7}, "shares_at_the_fermi_level_percent": {"Ru 4d": 42, "Ta 5d": 30, "As 4p": 14, "Sr 4d": 7, "As 4s": 2, "the rest": 5}, "states_at_the_fermi_level_per_eV_per_atom_of_its_element": {"Sr 4d": 0.17, "Ta 5d": 0.79, "Ru 4d": 1.09, "As 4s": 0.026, "As 4p": 0.19}}, "structure": {"cell": {"a": 3.949, "c": 13.546}, "sites": [["Sr", "2a", 0, 0, 0], ["Ta", "2c", 0, 0.5, 0.25], ["Ru", "2d", 0, 0.5, 0.75], ["As", "4e", 0, 0, 0.3711]], "relaxed_in": "r²SCAN", "starting_structure": "a calculated one from the Alexandria database"}, "ground_state": {"method": "r²SCAN", "program": "our DFT code", "energy_above_hull_meV_per_atom": 103, "magnetic_order": "none"}, "notes_on_the_results": {"notes": ["Part of Ta 5d lies far down, among the s bands, which pull its lower mark down to −7.2 eV, so that isn't given as a value.", "Within 1.5 eV of the Fermi level the density of states, per eV and atom and averaged over about 0.1 eV, is highest (1.43) at +0.85 eV. It stays above half of that from +0.53 to +1.03 eV. Within 1.5 eV of the Fermi level it is lowest (0.30) at +0.25 eV."]}, "run_times": {"this_property": ["Our DFT code, r²SCAN single point with density of states, 2 runs (5 atoms, 9×9×9 k-mesh, 17×17×17 k-mesh for the density of states): 19 to 32 s each on 16 vCPUs.", "Of these, the runs added for the analysis of the shells (methods run: r²SCAN) used 8.5 vCPU-minutes.", "Of these, the runs added for the analysis of the Fermi level (methods run: r²SCAN) used 5.1 vCPU-minutes.", "A calculation may also rest on runs that weren't added for it."]}}